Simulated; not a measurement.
{"formula": "Sc2ZrZn2", "space_group": "P4/mbm", "property": "relaxed structure and formation energy", "method": {"name": "r²SCAN", "program": "dft", "known_error": "On alloys and other crystals with few anions or none in our tests, it missed measured formation enthalpies by 0.05 eV per atom and volumes by 1.5% on average. Its competing phases and elements may have used any of our builds. Put on one zero, their energies agreed within 0.13 meV per atom in nine of ten, but about one magnetic run in fifty ended in another state."}, "notes": ["A learned potential took the relaxation's first steps, and DFT finished it. No distortion of lower symmetry was looked for, except any that an order of spins or orbitals brings, so the crystal may be unstable against one.", "The hull is built from a list of measured and predicted phases of these elements, in the same method. Most of those were relaxed by a learned potential and then loosely by DFT, which in a few left the potential's cell as it was.", "In our tests the cohesive energies of 22 transition metals missed by 0.4 eV per atom on average, and a compound carries its elements' errors in proportion.", "The states at the Fermi level are averaged over about 0.1 eV.", "The formation energy is relative to hcp Sc (ferromagnetic in r²SCAN, unlike the real metal; the moments lower that metal by about 40 meV per Sc atom), ω-Zr (lower in r²SCAN than its usual form) and hcp Zn.", "Our list of phases has no other structure of this formula, so none was compared.", "r²SCAN can give a metal moments that are too large, or that the real one lacks, and can choose the wrong order."], "caution": "Some of these results are doubtful; see the notes after them.", "values": {"formation_energy_eV_per_atom": -0.232, "energy_above_hull_meV_per_atom": 94, "cohesive_energy_eV_per_atom": 3.57, "band_gap_eV": 0.0, "states_at_fermi_level_per_eV_per_atom": 0.78, "unenhanced_sommerfeld_coefficient_mJ_per_K2_per_mol_of_atoms": 1.83, "density_g_per_cm3": 5.2, "volume_Å3_per_atom": 19.93, "magnetic_order": "ferromagnetic", "kind_of_order_is_decided_in_this_method": false, "net_moment_μB_per_formula_unit": 1.06, "dimensions_of_bonding": 3, "is_polar": false, "nearest_neighbours_Å": {"Zn–Zn": 2.71, "Sc–Zn": 2.77, "Zr–Zn": 3.06}, "neighbours": {"Sc": "6 Zn (2 at 2.77 and 4 at 2.87 Å), 4 Zr at 3.31 Å and 2 Sc at 3.34 Å", "Zr": "4 Zn at 3.06 Å, 8 Sc at 3.31 Å and 2 Zr at 3.34 Å", "Zn": "1 Zn at 2.71 Å, 6 Sc (2 at 2.77 and 4 at 2.87 Å) and 2 Zr at 3.06 Å"}, "lowest_mixture_of_other_formulas": [{"formula": "ScZn", "space_group": "Pm-3m", "share_of_atoms": 0.756, "formation_energy_eV_per_atom": -0.407, "structure_is_from": "the Materials Project"}, {"formula": "ScZr8", "space_group": "P6/mmm", "share_of_atoms": 0.2, "formation_energy_eV_per_atom": -0.02, "structure_is_by_analogy": true}, {"formula": "ZrZn", "space_group": "Pm-3m", "share_of_atoms": 0.044, "formation_energy_eV_per_atom": -0.322, "structure_is_from": "the Materials Project"}], "energy_above_that_mixture_meV_per_atom": 94}, "structure": {"cell": {"a": 7.726, "c": 3.339}, "sites": [["Sc", "4g", 0.1739, 0.6739, 0], ["Zr", "2b", 0, 0, 0.5], ["Zn", "4h", 0.376, 0.876, 0.5]], "relaxed_in": "r²SCAN", "before_relaxation": {"source": "a calculated one from the Alexandria database", "space_group": "P4/mbm", "cell": {"a": 7.782, "c": 3.316}, "sites": [["Sc", "4g", 0.1732, 0.6732, 0], ["Zr", "2b", 0, 0, 0.5], ["Zn", "4h", 0.3752, 0.8752, 0.5]]}}, "notes_on_the_results": {"notes": ["The magnetic order is undecided, since the lowest states are too close to rank with confidence."]}, "run_times": {"relaxation_and_ground_state": ["The learned potential PET-MAD, first guess at the structure, which DFT may not use (10 atoms): 8 s on 4 vCPUs (AMD EPYC).", "r²SCAN single point, 5 runs (10 atoms): from 12 s (63 k-points, spin-polarised) to 34 s (300 k-points, spin-polarised, light settings) on 4 vCPUs (Intel Xeon), summing to 1.9 min.", "r²SCAN single point, 9 runs (spin-polarised): from 12 s (10 atoms, 450 k-points) to 72 s (40 atoms, 128 k-points) on 16 vCPUs (Intel Xeon), summing to 4.2 min.", "r²SCAN relaxation, 2 runs (10 atoms, 192 k-points, spin-polarised, 5 steps): 18 to 34 s each on 16 vCPUs (Intel Xeon).", "r²SCAN single point with band energies (10 atoms, 512 k-points, bands at 129 k-points, spin-polarised): 30 s on 16 vCPUs (Intel Xeon).", "Together these used 98 vCPU-minutes."]}}